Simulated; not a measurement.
{"formula": "La2O2(O2)", "space_group": "C2/m", "property": "pair of antisites", "of": {"defect": "La and O on each other's sites", "charge": 0}, "method": {"name": "r²SCAN supercell, relaxed in a fixed cell", "program": "dft", "known_error": "It wasn't checked against measurement; in our tests larger cells changed it by up to 0.52 eV, and may change it by more where the two atoms aren't neighbours or leave their sites."}, "notes": ["Only the neutral defect was calculated, though in a crystal with a gap a charged one may cost less.", "An element's sites are numbered in the order in which the structure lists them.", "The remaining notes are on the crystal's structure and ground state.", "The gap in r²SCAN is typically 20 to 30% too narrow, by our tests."], "values": {"energy_to_exchange_two_nearby_atoms_eV": null}, "structure": {"cell": {"a": 6.811, "b": 4.126, "c": 6.684, "beta": 97.84}, "sites": [["La", "4i", 0.2009, 0, 0.2312], ["O", "4i", 0.1533, 0, 0.8614], ["O", "4i", 0.4271, 0, 0.5728]], "relaxed_in": "r²SCAN", "starting_structure": "a calculated one from the Open Quantum Materials Database"}, "ground_state": {"method": "r²SCAN", "program": "dft", "energy_above_hull_meV_per_atom": 0, "magnetic_order": "none"}, "notes_on_the_results": {"notes": ["Its energy isn't settled. Of the 15 atoms over 5.0 Å away, it moves 1 by more than the 0.5 Å that is allowed. The largest such move is O's 0.96 Å, so the supercell may be too small for it, or the crystal unstable. In a supercell of 72 atoms that repeats every 10.0 Å, the calculation gave 10.76 eV for the exchange of La–O1 (4.78 Å). A lone swap's energy in this crystal may be very different, so nothing here counts as a value. A learned potential (PET-OMat) gave DFT its first guess. La–O2 (2.65 Å), La–O2 (2.57 Å), La–O2 (2.69 Å), La–O1 (2.41 Å), La–O1 (2.45 Å), La–O1 (4.52 Å) and La–O1 (4.66 Å) don't count, since on relaxing one of the two atoms goes back to its own site, or to another site of its element, or a like atom takes the site that it left. But the exchange of La–O2 (2.65 Å) then leaves another defect, with an atom of O 1.5 Å from the nearest O site. That takes only about 1.9 eV, on the relaxation's k-points and with no further check, so the crystal may disorder more easily than its swap suggests."]}, "run_times": {"this_property": ["The learned potential PET-OMat, relaxations of a supercell with an antisite pair, 2 runs (72 atoms): 54 s (5 defect positions) and 2.2 min (7 defect positions) on 16 vCPUs (AMD EPYC).", "r²SCAN relaxation in a fixed cell, 10 runs (72 atoms, 9 k-points): from 63 s (7 steps) to 3.2 min (39 steps) on 16 vCPUs (AMD EPYC), summing to 22 min.", "r²SCAN single point, 19 runs (72 atoms): from 41 s to 1.8 min (both of those: 9 k-points, spin-polarised) on 16 vCPUs (AMD EPYC), summing to 18 min.", "r²SCAN single point, 2 runs (6 atoms): 7 s (192 k-points) and 7 s (108 k-points) on 4 vCPUs (AMD EPYC).", "Together these used 11 vCPU-hours.", "Its runs, timed or not, include those on the perfect crystal."]}}